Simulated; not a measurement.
{"formula": "AgGa2AsSe2", "space_group": "I-4m2", "property": "point defect", "of": {"defect": "As on Se's site"}, "method": {"name": "DD-RSH-CAM supercell at one k-point, with the atoms held where r²SCAN+rVV10 left them after a search in PBEsol, and corrected for its size", "program": "VASP 6.6.1, with our DFT code for the band gap and the permittivities, and pydefect 0.10.1 for the correction", "known_error": "This sort of defect wasn't checked systematically, but donors' levels deeper than 0.1 eV were 0.4 eV from measured ones on average, and anion vacancies' 0.2 eV."}, "notes": ["Those differ slightly, which adds to the error of any difference between the runs, and can by itself fail a check.", "Charges from +1 to −1 were calculated, in a supercell of 54 atoms whose images lie 11.9 Å apart. There, at one mean-value k-point, away from Γ, VASP relaxed nine defect structures with PBEsol, and then, with r²SCAN+rVV10, the best at each charge that the defect held. A relaxation stops, often at its first step in the second functional, once it is predicted to gain under 4 meV more in the first or 8 meV in the second, and that gain is counted. One that runs out of steps may have up to 50 meV left. The size correction (after Kumagai and Oba) uses a static permittivity of 9.8 to 11.4 by axis, from our DFT code's perturbation theory with r²SCAN. That functional gives this crystal a direct gap of only 0.40 eV, so the permittivity is a rough one, from a coarse k-mesh that avoids the points of high symmetry.", "VASP then ran DD-RSH-CAM on four of the defect's structures and on the perfect cell, with the atoms held. Those are the states that were stable in r²SCAN or might become so, and the hybrid hasn't tested any other charge. The valence-band top is the perfect cell's highest level, moved by r²SCAN's step from its k-point to the true top, and the gap of 1.2 eV is DD-RSH-CAM's by our DFT code. DD-RSH-CAM's share of exact exchange falls from 100% at short range to 11% at long range, which is the inverse of the crystal's electronic permittivity, and is half way between at 0.4 Å.", "Only the nearest neighbours are listed, so longer bonds may be left out.", "The remaining notes are on the crystal's structure and ground state.", "r²SCAN+rVV10 puts Cu's and Ag's filled d levels too high, so such a compound's gap is typically 0.6 to 1.1 eV too narrow, and can close."], "values": {"host_band_gap_eV": 1.18, "stable_charges": [0, -1], "further_charges_may_be_stable": true, "transition_levels": [{"charges": "0/-1", "above_valence_band_eV": 0.91, "below_conduction_band_eV": 0.28}]}, "structure": {"cell": {"a": 3.963, "c": 18.236}, "sites": [["Ag", "2a", 0, 0, 0], ["Ga", "4e", 0, 0, 0.3273], ["As", "2c", 0, 0.5, 0.25], ["Se", "4f", 0, 0.5, 0.5946]], "relaxed_in": "r²SCAN+rVV10", "starting_structure": "a calculated one, made by putting other elements into a structure from the Materials Project or the Crystallography Open Database and relaxing it with the learned potential PET-OMat"}, "ground_state": {"method": "r²SCAN+rVV10", "program": "our DFT code", "energy_above_hull_meV_per_atom": 24, "magnetic_order": "none"}, "notes_on_the_results": {"notes": ["As the Fermi level rises through the gap, the defect's charge goes from 0 to −1. (0/−1) lies 0.91 eV above the valence-band top and 0.28 eV below the conduction-band bottom. No positive state was found to be stable in the gap (but no starting structure put a second hole into the first one's distortion).", "Counting from the valence-band top, the study from r²SCAN+rVV10's energies, in HSE06's gap of 0.9 eV, has (0/−1) at 0.84 eV. That puts (0/−1) 0.07 eV below HSE06's conduction-band bottom. That study's energy at a charge of 0 isn't plain r²SCAN's, whose self-interaction tends to spread a carrier. The trapped hole's energy is taken from its orbital, as calculated in the same structure without that carrier.", "At a charge of −1, it has 2 Ga at 2.38 Å and 2 Ag at 2.48 to 2.57 Å, where Se had 2 Ga at 2.44 Å and 2 Ag at 2.63 Å. At a charge of 0, with one unpaired electron and 41% of the atoms' spin on one As, it has 2 Ga at 2.41 Å and 2 Ag at 2.49 to 2.59 Å, where Se had 2 Ga at 2.44 Å and 2 Ag at 2.63 Å.", "With self-interaction taken out, the study in r²SCAN traps a hole 0.84 eV from the valence-band top, at a charge of 0. Methods can differ by half an eV or more on such a carrier, even on one structure."]}, "run_times": {"this_property": ["Our DFT code, r²SCAN DFPT permittivity and Born charges with their ground state (6 atoms, 256 k-points, further k-points of its own for the field's response): 28 s on 16 vCPUs (AMD EPYC).", "Our DFT code, RPA@r²SCAN dielectric matrix at one q-point with its ground state (6 atoms, 9 k-points, 1,286 empty bands, 150 eV screening cutoff): 26 s on 16 vCPUs (AMD EPYC).", "Our DFT code, DD-RSH-CAM single point (6 atoms, 147 k-points): 61 s on 16 vCPUs (AMD EPYC).", "Our DFT code, r²SCAN single point, 2 runs (6 atoms): 11 s (256 k-points) and 16 s (64 k-points) on 4 vCPUs.", "Our DFT code, r²SCAN single point with band energies, 4 runs (6 atoms): from 9 s (243 k-points, bands at 3 k-points) to 15 s (243 k-points, bands at 87 k-points) on 4 vCPUs, summing to 43 s.", "Our DFT code, HSE06 single point, 2 runs (6 atoms, 147 k-points): 32 to 40 s each on 16 vCPUs (AMD EPYC).", "Our DFT code, r²SCAN DFPT permittivity and Born charges with their ground state (6 atoms, 64 k-points): 4.3 min on 4 vCPUs (AMD EPYC).", "Our DFT code, r²SCAN DFPT Γ-point phonons with their ground state (6 atoms, 64 k-points): 12 min on 4 vCPUs (AMD EPYC).", "pydefect, finite-size charge corrections, 16 runs: 2 to 4 s each on 4 vCPUs (AMD EPYC), summing to 47 s.", "Its runs, timed or not, include those on the perfect crystal, and the semilocal search for the defect's structures."]}}